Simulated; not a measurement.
{"formula": "LuBiO3", "space_group": "R3c", "property": "phonon spectrum", "method": {"name": "harmonic phonons by finite displacements in r²SCAN", "program": "The DFT code for the forces and phonopy 4.13 for the interpolation, with our own scripts for the force constants and sums", "known_error": "In our tests of r²SCAN on insulators without moments, the highest optical frequency at Γ, without any longitudinal shift, was typically 1.3% from the measured one (91 crystals) and the entropy at 298 K 1.2% (62), with nine in ten within about 6 and 4%, but one soft polar mode was 30% too low."}, "notes": ["The force constants are from frozen waves at 4 distinct wavevectors, on a superlattice that is at least 11 Å across.", "The LO–TO splitting is from Born charges and ε∞ found by perturbation theory with r²SCAN.", "The sums over the modes are given whether or not the crystal survives to each temperature, and leave out anharmonicity and thermal expansion.", "An instability between the calculated wavevectors could be missed, as could a weak one to a uniform strain.", "The Debye temperature is that of a Debye spectrum with the same mean frequency, and can lie far from the usual one, which rests on the sound waves.", "The dispersion's lines are in the reciprocal axes of the conventional cell, and run from Γ up to the wave that doubles the primitive cell. A point with * is interpolated, which is least sure for the lowest branches, and can make a real mode imaginary. At ζ = 0 the longitudinal modes have their shift for that direction.", "Wavevectors q are in the reciprocal axes of the conventional cell.", "The vibrations are calculated without spin–orbit coupling, which can shift them with such heavy atoms.", "The remaining notes are on the crystal's structure and ground state.", "With spin–orbit coupling a gap in r²SCAN is usually too narrow, so it needn't be nearer the real one than the gap without."], "caution": "The crystal's structure or ground state is in some doubt; see the notes after the results.", "structure": {"cell": {"a": 5.955, "c": 14.895}, "sites": [["Lu", "6a", 0, 0, 0], ["Bi", "6a", 0, 0, 0.2121], ["O", "18b", 0.0369, 0.4258, 0.2755]], "relaxed_in": "r²SCAN", "starting_structure": "a calculated one from the Materials Project"}, "values": {"has_imaginary_modes": false, "highest_frequency_cm-1": 633, "optical_frequencies_at_gamma_cm-1": [72, 72, 101, 119, 119, 132, 163, 163, 189, 200, 238, 238, 239, 262, 262, 313, 322, 322, 371, 371, 451, 451, 481, 481, 481, 506, 633], "frequencies_at_zone_boundary_cm-1": {"q = (1/2, 0, 1/2)": [46, 46, 67, 67, 79, 79, 124, 124, 144, 144, 169, 169, 204, 204, 262, 262, 270, 270, 331, 331, 362, 362, 428, 428, 470, 470, 511, 511, 599, 599], "q = (0, 1/2, 1)": [50, 53, 63, 76, 77, 96, 103, 111, 115, 162, 172, 175, 177, 215, 229, 246, 251, 272, 322, 337, 355, 375, 445, 447, 458, 479, 492, 509, 578, 611], "q = (0, 0, 3/2)": [55, 55, 55, 55, 76, 76, 144, 144, 144, 144, 159, 159, 229, 229, 246, 246, 246, 246, 357, 357, 357, 357, 465, 465, 465, 465, 489, 489, 596, 596]}, "dispersion_cm-1": {"(ζ, 0, 0)": {"ζ = 0": [0, 0, 0, 72, 81, 101, 119, 126, 132, 163, 165, 189, 200, 238, 239, 262, 262, 313, 321, 322, 349, 371, 405, 451, 478, 481, 481, 506, 572, 633], "ζ = 3/4*": [37, 58, 67, 68, 79, 80, 105, 139, 144, 154, 157, 175, 212, 220, 235, 245, 273, 274, 320, 344, 357, 365, 443, 450, 469, 471, 500, 504, 578, 610], "ζ = 3/2": [50, 53, 63, 76, 77, 96, 103, 111, 115, 162, 172, 175, 177, 215, 229, 246, 251, 272, 322, 337, 355, 375, 445, 447, 458, 479, 492, 509, 578, 611]}, "(ζ, ζ, 0)": {"ζ = 0": [0, 0, 0, 72, 81, 101, 119, 126, 132, 163, 165, 189, 200, 238, 239, 262, 262, 313, 321, 322, 349, 371, 405, 451, 478, 481, 481, 506, 572, 633], "ζ = 1/3*": [56, 59, 61, 67, 81, 83, 103, 113, 143, 150, 169, 171, 203, 217, 241, 258, 263, 279, 317, 344, 351, 362, 424, 431, 464, 471, 509, 512, 596, 600], "ζ = 1/2": [50, 53, 63, 76, 77, 96, 103, 111, 115, 162, 172, 175, 177, 215, 229, 246, 251, 272, 322, 337, 355, 375, 445, 447, 458, 479, 492, 509, 578, 611]}, "(0, 0, ζ)": {"ζ = 0": [0, 0, 0, 72, 72, 101, 119, 119, 140, 163, 163, 189, 238, 238, 239, 243, 262, 262, 322, 322, 371, 371, 451, 451, 481, 481, 481, 486, 542, 633], "ζ = 3/4*": [29, 29, 56, 70, 70, 93, 124, 124, 142, 159, 159, 177, 230, 230, 234, 236, 270, 270, 326, 326, 373, 373, 454, 454, 478, 478, 485, 487, 560, 624], "ζ = 3/2": [55, 55, 55, 55, 76, 76, 144, 144, 144, 144, 159, 159, 229, 229, 246, 246, 246, 246, 357, 357, 357, 357, 465, 465, 465, 465, 489, 489, 596, 596]}}, "density_of_states": {"bin_width_cm-1": 40, "percent_of_modes": [1, 14, 9, 8, 8, 7, 10, 3, 9, 3, 4, 10, 7, 0, 4, 3]}, "mean_frequency_cm-1": 270, "mean_frequency_by_element_cm-1": {"Lu": 137, "Bi": 102, "O": 371}, "debye_temperature_of_the_mean_frequency_K": 518, "widest_gap_cm-1": 29, "branch_groups": [{"branches": 22, "range_cm-1": [0, 376], "kinetic_energy_percent": {"O": 46, "Bi": 27, "Lu": 27}}, {"branches": 6, "range_cm-1": [405, 514], "kinetic_energy_percent": {"O": 97}}, {"branches": 2, "range_cm-1": [542, 633], "kinetic_energy_percent": {"O": 98}}], "zero_point_energy_meV_per_atom": 50.3, "vibrational_free_energy_meV_per_atom": {"50 K": 50, "100 K": 47, "200 K": 32, "298 K": 9, "600 K": -102, "1000 K": -306}, "vibrational_entropy_J_per_K_mol_atoms": {"50 K": 3.3, "100 K": 8.9, "200 K": 18.9, "298 K": 26.7, "600 K": 42.6, "1000 K": 54.9}, "isochoric_heat_capacity_J_per_K_mol_atoms": {"50 K": 5.5, "100 K": 11.0, "200 K": 17.9, "298 K": 21.0, "600 K": 23.8, "1000 K": 24.5}, "isochoric_specific_heat_at_298_K_J_per_g_K": 0.243, "mean_on_site_force_constant_N_per_m": {"Lu": 251, "Bi": 189, "O": 147}, "rms_displacement_along_one_axis_at_298_K_Å": {"Lu": 0.076, "Bi": 0.089, "O": 0.098}, "rms_displacement_along_one_axis_at_0_K_Å": {"Lu": 0.031, "Bi": 0.033, "O": 0.059}, "rms_displacement_by_axis_at_298_K_Å": {"Lu": {"c": 0.082, "perpendicular to c": 0.074}, "Bi": {"c": 0.086, "perpendicular to c": 0.09}, "O": {"c": 0.099, "perpendicular to c": 0.097}}}, "ground_state": {"method": "r²SCAN", "program": "dft", "energy_above_hull_meV_per_atom": 42, "magnetic_order": "none"}, "notes_on_the_results": {"notes": ["The optical frequencies at Γ are without the shift of the longitudinal modes, which takes none above the highest.", "The zone's boundary is listed only where a wave doubles the cell. The softest mode there has 59% of its kinetic energy on Bi, 28% on Lu and 13% on O.", "The remaining notes are on the crystal's structure and ground state.", "Another structure of this formula, one built by analogy in space group C2/c, lies 11 meV per atom below the crystal.", "Without spin–orbit coupling, a wide gap in r²SCAN of an oxide of Bi is typically within about 10% of the measured edge of absorption."]}, "run_times": {"this_property": ["r²SCAN single point, 11 runs (10 atoms, 128 k-points): 13 to 28 s each on 4 vCPUs (AMD EPYC), summing to 4.4 min.", "r²SCAN single point, 35 runs (20 atoms, 64 k-points): 14 to 27 s each on 16 vCPUs (AMD EPYC), summing to 11 min.", "r²SCAN DFPT permittivity and Born charges with their ground state (10 atoms, 4×4×4 k-mesh, further k-points of its own for the field's response): 24 s on 4 vCPUs (AMD EPYC).", "phonopy, phonon spectrum and thermal properties from given force constants (10 atoms): 3 s on 4 vCPUs (Intel Xeon).", "phonopy, phonon density of states from given force constants (10 atoms): 2 s on 4 vCPUs (Intel Xeon).", "phonopy, phonon dispersion from given force constants (10 atoms): 2 s on 4 vCPUs (Intel Xeon).", "Together these used 3.3 vCPU-hours."]}}